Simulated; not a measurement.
{"formula": "W2Ir9Pt", "space_group": "P4/mmm", "property": "electric field gradients and quadrupole couplings", "method": {"name": "r²SCAN", "program": "dft", "known_error": "In our tests on 74 crystals, 83 quadrupole couplings of various elements lay typically 10% from the measured ones, and within 25% four times in five, though small ones can be far off."}, "notes": ["Spin–orbit coupling is left out, which can move the gradients at and beside W, Ir and Pt. In our tests it moved some heavy elements' by next to nothing, and Bi's in Bi₂Se₃ by over half."], "caution": "Some of these results are doubtful; see the notes after them.", "values": {"sites": null}, "structure": {"cell": {"a": 3.874, "c": 11.596}, "sites": [["W", "2g", 0, 0, 0.3279], ["Ir", "1c", 0.5, 0.5, 0], ["Ir", "2e", 0, 0.5, 0.5], ["Ir", "2h", 0.5, 0.5, 0.3352], ["Ir", "4i", 0, 0.5, 0.1731], ["Pt", "1a", 0, 0, 0]], "relaxed_in": "r²SCAN", "starting_structure": "a calculated one from the Alexandria database"}, "ground_state": {"method": "r²SCAN", "program": "dft", "energy_above_hull_meV_per_atom": 20, "magnetic_order": "none"}, "notes_on_the_results": {"notes": ["The gradients are for atoms at rest. Vzz is the tensor's principal value of largest size, in 10²¹ V/m², and η its asymmetry. C_Q is the size of eQVzz/h, for ¹⁹¹Ir, which has spin 3/2 and Q = +816 mb (Stone, IAEA, INDC(NDS)-0833, 2021). A site's number counts its element's sites in the structure's order. None is given as a value, since a gradient at Ir didn't settle.", "At Ir1, Vzz = +2.96 along c and η = 0, so ¹⁹¹Ir has C_Q = 58.3 MHz and its NQR line at 29.2 MHz. A coarser mesh of k-points changes it by 16%.", "At Ir2, Vzz = −2.60 at right angles to c and η = 0.68, so ¹⁹¹Ir has C_Q = 51.4 MHz and its NQR line at 27.6 MHz. A coarser mesh of k-points changes it by 17%.", "At Ir3, Vzz = −3.16 along c and η = 0, so ¹⁹¹Ir has C_Q = 62.3 MHz and its NQR line at 31.2 MHz.", "The gradient at Ir4 didn't settle, since its Vzz of about −0.31 changes by 0.23 on a coarser mesh of k-points.", "By Löwdin's projections, Ir1's d orbitals hold 7.93 electrons, and dxy + dx²−y² − (dxz + dyz)/2 − dz² is −0.02, with z along the axis of Vzz; Ir2's d orbitals hold 7.89 electrons, and dxy + dx²−y² − (dxz + dyz)/2 − dz² is +0.02, with z along the axis of Vzz; Ir3's d orbitals hold 7.86 electrons, and dxy + dx²−y² − (dxz + dyz)/2 − dz² is −0.01, with z along the axis of Vzz. These counts move charge from anions to cations, so they compare only between sites with like neighbours, and to about 0.03 electron. A positive imbalance makes Vzz more positive, but uneven p orbitals, which aren't counted, often outweigh it.", "Vzz at other sites: W +0.10, Pt +7.01. Vzz at W is unsure, since it changes much with the k-points.", "At another element's site that isn't called unsure, a coarser mesh of k-points may change the gradient by up to a quarter, or by 0.04 × 10²¹ V/m² where it is small."]}, "run_times": {"this_property": ["r²SCAN single point with electric field gradients (12 atoms, 1,152 k-points, 800 eV cutoff): 94 s on 16 vCPUs (Intel Xeon).", "r²SCAN single point with electric field gradients (12 atoms, 486 k-points, 800 eV cutoff): 2.8 min on 4 vCPUs (Intel Xeon).", "r²SCAN single point (12 atoms, 486 k-points): 40 s on 4 vCPUs (Intel Xeon).", "Together these used 39 vCPU-minutes."]}}